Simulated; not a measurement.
{"formula": "Tl2PbMnO6", "space_group": "R3", "property": "magnetic ground state among collinear orders", "method": {"name": "r²SCAN", "program": "dft", "known_error": "On insulators without a U in our tests, it told rightly whether a magnet has a net moment or is an antiferromagnet in 124 of 135, missed measured ordered moments by 0.4 μB on average, and gave an order to 9 of 22 that really have none. Its competing phases and elements may have used any of our builds. Put on one zero, their energies agreed within 0.13 meV per atom in nine of ten, but about one magnetic run in fifty ended in another state."}, "notes": ["The moments are spins alone, and a site's is that within a sphere whose radius is about 0.4 of its atom's shortest bond.", "A label such as O1 counts that element's sites, in the structure's order.", "The values with spin–orbit coupling rest on a further run, with no atom moved and the spins started along c. All the others leave it out."], "caution": "Some of these results are doubtful; see the notes after them.", "values": {"magnetic_order": "antiferromagnetic", "kind_of_order_is_decided_in_this_method": true, "net_moment_μB_per_formula_unit": 0.0, "site_moments_μB": {"Mn": [2.54, -2.54], "O1": [0.03, -0.03]}, "with_spin_orbit": {"sizes_of_spin_moments_μB": {"Mn": 2.54}}, "without_it_on_the_same_k_points": {"sizes_of_spin_moments_μB": {"Mn": 2.54}}, "list_of_orders": [{"order": "the ground state's order (spins opposed in 2/3 of the Mn–Mn pairs at 5.63 Å and 2/3 at 5.95 Å)", "energy_meV_per_magnetic_atom": -9.4}, {"order": "spins opposed in 2/3 of the Mn–Mn pairs at 5.63 Å and 1/3 at 5.95 Å", "energy_meV_per_magnetic_atom": -8.2}, {"order": "spins opposed in none of the Mn–Mn pairs at 5.63 Å and all at 5.95 Å", "energy_meV_per_magnetic_atom": -4.3}, {"order": "parallel spins", "energy_meV_per_magnetic_atom": 0}]}, "structure": {"cell": {"a": 5.626, "c": 14.961}, "sites": [["Tl", "3a", 0, 0, 0], ["Tl", "3a", 0, 0, 0.4805], ["Pb", "3a", 0, 0, 0.2194], ["Mn", "3a", 0, 0, 0.6937], ["O", "9b", 0.0166, 0.2699, 0.6118], ["O", "9b", 0.0305, 0.6469, 0.4271]], "relaxed_in": "r²SCAN", "starting_structure": "a calculated one from the Alexandria database"}, "ground_state": {"method": "r²SCAN", "program": "dft", "energy_above_hull_meV_per_atom": 112}, "notes_on_the_results": {"notes": ["By their coarse meshes of k-points, the list's energies can be several meV off.", "Spins are opposed in 2/3 of the Mn–Mn pairs at 5.63 Å and in 2/3 at 5.95 Å. The spins form alternating (012) layers, 4.1 Å apart.", "This is the lowest state found from five collinear starts. The list's distances and energies, per Mn, are from rougher runs with fewer k-points, on the structure relaxed from parallel spins. With the full k-points, and relaxed only where that promised a gain, this state lies 9.3 meV per Mn below parallel spins. Relaxing this order promised next to no gain, so its structure is the one to which the parallel start relaxed. The list leaves out the state without moments, which lies at +2167.", "Without a U, the gap in r²SCAN of a compound with moments on an open d shell can be several times too narrow."]}}